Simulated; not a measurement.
{"formula": "Sc4RuCu2Ga", "space_group": "R-3m", "property": "surface energy and work function", "of": {"face": "(0 0 0 1)", "terminations": ["Cu, with Sc at 0.81 Å beneath it as cut", "Sc, with Ru at 0.86 Å beneath it as cut"]}, "method": {"name": "r²SCAN on a slab", "program": "dft", "known_error": "In our r²SCAN tests, work functions were 0.2 eV too low on average and up to 0.7 (37 faces of 16 crystals), and five elements' mean surface energies within 21% of measurement; compounds' are untested."}, "notes": ["The surface stress is rough: in our test on one face of a metal, it went from 0.8 to 1.9 N/m with the mesh and the thickness.", "The slab's two sides differ, so its energy and stress are their means, and any pair of numbers is in the order of the terminations.", "The slab is bare and stoichiometric. A learned potential (PET-OMat) chose its cut and starting positions, from which r²SCAN relaxed it, with its middle held. A reconstruction may have been missed, and no other thickness was tried."], "values": {"mean_surface_energy_J_per_m2": 1.57, "work_function_eV": [3.65, 2.93], "mean_tensile_surface_stress_averaged_over_directions_N_per_m": 1.3, "outer_atoms_move_out_from_slab_middle_A": [{"Cu": -0.49}, {"Sc": 0.01}]}, "structure": {"cell": {"a": 4.596, "c": 22.612}, "sites": [["Sc", "6c", 0, 0, 0.1203], ["Sc", "6c", 0, 0, 0.3714], ["Ru", "3a", 0, 0, 0], ["Cu", "6c", 0, 0, 0.249], ["Ga", "3b", 0, 0, 0.5]], "relaxed_in": "r²SCAN", "starting_structure": "a calculated one from the Alexandria database", "slab": {"atoms": 16, "thickness_A": 15.1, "surface_cell": {"a": 4.6, "b": 4.6, "gamma": 120.0}}}, "ground_state": {"method": "r²SCAN", "program": "dft", "energy_above_hull_meV_per_atom": 0, "magnetic_order": "none"}, "notes_on_the_results": {"notes": ["The cut breaks 21.9 Sc–Cu (2.77 to 2.85 Å), 16.4 Ru–Cu (3.27 Å), 16.4 Sc–Sc (3.24 Å), 5.5 Sc–Ga (2.91 Å) and 5.5 Sc–Ru (2.72 Å) bonds per nm², for the two new faces together.", "Another cut of this face gives 1.57 J/m², as the mean of its two sides.", "Another cut of this face gives 1.68 J/m²."]}, "run_times": {"this_property": ["The learned potential PET-OMat, first guess at the structure, which DFT may not use (8 atoms): 6 s on 4 vCPUs (AMD EPYC).", "The learned potential PET-OMat, screening and relaxations of candidate slabs, 3 runs (at most 112 atoms): from 33 s (1 face) to 3.0 min (15 faces) on 16 vCPUs (AMD EPYC), summing to 4.3 min.", "r²SCAN relaxation in a fixed cell, 6 runs (cell with vacuum): from 22 s (16 atoms, 64 k-points, 5 steps) to 1.9 min (48 atoms, 20 k-points, 6 steps) on 16 vCPUs, summing to 6.5 min.", "r²SCAN single point, 7 runs: from 41 s (32 atoms, 84 k-points, cell with vacuum) to 75 s (48 atoms, 42 k-points, cell with vacuum) on 16 vCPUs, summing to 6.5 min.", "r²SCAN single point, 4 runs: from 36 s (16 atoms, 144 k-points, cell with vacuum) to 84 s (8 atoms, 1,428 k-points) on 4 vCPUs (AMD EPYC), summing to 4.0 min.", "Together these used 4.9 vCPU-hours.", "These runs were for 6 cuts of its faces together."]}}